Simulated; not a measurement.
{"formula": "Ba5Ru2O9Br2", "space_group": "P6_3/mmc", "property": "effective masses", "method": {"name": "r²SCAN without spin–orbit coupling or phonons, as the bare bands' conductivity masses, averaged over each edge's carriers at 300 K", "program": "The DFT code and BoltzTraP2 26.3.1"}, "notes": ["A carrier's mass is the harmonic mean over directions.", "The distance to the next band is the least at one k-point, among the states within 0.1 eV of the edge.", "The masses are averaged over magnetic domains.", "The moments are held in their order, which a real crystal may have lost at 300 K. Another order, even of nearly the same energy, can halve or double a heavy mass.", "Values are capped at 50 mₑ. A heavier mass is only rough, and the interpolation's noise can make it far too light.", "The remaining notes are on the crystal's structure and ground state.", "r²SCAN can choose the wrong magnetic order, or give one to a crystal that really has none."], "caution": "Some of these results are doubtful; see the notes after them.", "values": {"electron_mass_mₑ": 3.8, "electron_masses_by_direction_mₑ": {"in the ab plane": 2.6, "along c": "over 50"}, "electron_density_of_states_mass_mₑ": 4.8, "effective_density_of_conduction_states_at_300_K_per_cm3": 2.6e+20, "distance_to_the_next_conduction_band_of_its_spin_eV": 0.0, "hole_mass_mₑ": 11, "hole_masses_by_direction_mₑ": {"in the ab plane": 7.2, "along c": "over 50"}, "hole_density_of_states_mass_mₑ": 14, "effective_density_of_valence_states_at_300_K_per_cm3": 1.4e+21, "distance_to_the_next_valence_band_of_its_spin_eV": 0.0}, "structure": {"cell": {"a": 5.847, "c": 25.781}, "sites": [["Ba", "2c", "1/3", "2/3", 0.25], ["Ba", "4f", "1/3", "2/3", 0.0873], ["Ba", "4f", "1/3", "2/3", 0.6735], ["Ru", "4e", 0, 0, 0.1955], ["O", "6h", 0.8493, 0.6986, 0.25], ["O", "12k", 0.1598, 0.3196, 0.1588], ["Br", "4f", "1/3", "2/3", 0.546]], "relaxed_in": "r²SCAN", "starting_structure": "a calculated one from the Materials Project"}, "ground_state": {"method": "r²SCAN", "program": "dft", "energy_above_hull_meV_per_atom": 0, "magnetic_order": "antiferromagnetic"}, "notes_on_the_results": {"notes": ["Electrons: 2.58 mₑ in the ab plane and 180 along c, with a harmonic mean of 3.85. Their density-of-states mass, with all bands and valleys, is 4.76 mₑ. At the edge's own wavevector, the next band of its spin lies 0.01 eV higher. Among the states within 0.1 eV of the edge, that vertical distance falls to zero.", "Holes: 7.22 mₑ in the ab plane and 580 along c, with a harmonic mean of 10.8. Their density-of-states mass, with all bands and valleys, is 14.3 mₑ. Four bands of one spin meet at the edge, to within 5 meV.", "The gap of these bands, 1.52 eV, is well under HSE06's, 2.83, so their edges may be other states than the real ones, or have other shapes.", "The magnetic cell is twice as large as the crystal's primitive cell. That folds the bands, so the next band can be the same one, brought from another wavevector.", "The remaining notes are on the crystal's structure and ground state.", "Without a U, the gap in r²SCAN of a compound with moments on an open d shell can be several times too narrow.", "The ground state leaves out spin–orbit coupling, which is strong on Ru, and can change or remove the moments, and with them the order and any gap."], "on_the_method": {"known_error": "We have no test on magnets or on bands as narrow as its electrons' and holes', whose masses depend strongly on the functional, and whose real carriers often hop as small polarons."}}, "run_times": {"this_property": ["r²SCAN single point with band energies, 8 runs (72 atoms, 30 k-points, spin-polarised): from 48 s (bands at 1 k-point) to 8.2 min (bands at 160 k-points) on 16 vCPUs (AMD EPYC), summing to 39 min.", "BoltzTraP2, band interpolation and Boltzmann transport (72 atoms, 48 bands, 78 irreducible k-points): 6 s on 4 vCPUs (AMD EPYC).", "Together these used 10 vCPU-hours."]}}